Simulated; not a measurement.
{"formula": "ZrO2", "space_group": "P4_2/nmc", "property": "point defect", "of": {"defect": "interstitial Ar"}, "method": {"name": "r²SCAN supercell at one k-point, searched from several starting structures in PBEsol, corrected for its size, and set against HSE06's band edges, with the energies of the states that are stable or nearly so from a larger supercell of 144 atoms", "program": "VASP 6.6.1, with our DFT code for the band edges and the permittivity, and pydefect 0.10.1 for the correction", "known_error": "This sort of defect wasn't checked systematically, but donors' levels deeper than 0.1 eV were 0.4 eV from measured ones on average, and anion vacancies' 0.6 eV; formation energies were 0.5 eV off for Schottky and Frenkel pairs, nearly all in halides, and a like calculation of neutral oxygen vacancies was 0.8 eV off; those tests had no larger supercell."}, "notes": ["Charges from +4 to −2 were calculated, in a supercell of 60 atoms whose images lie 9.6 Å apart. There, at one mean-value k-point, away from Γ, VASP relaxed 18 defect structures with PBEsol, and then, with r²SCAN, the best at each charge that the defect held. A relaxation stops, often at its first step in the second functional, once it is predicted to gain under 4 meV more in the first or 8 meV in the second, and that gain is counted. One that runs out of steps may have up to 50 meV left. The size correction (after Kumagai and Oba) uses a static permittivity of 18 to 75 by axis.", "The remaining notes are on the crystal's structure and ground state.", "The gap in r²SCAN is typically 20 to 30% too narrow, by our tests."], "caution": "Some of these results are doubtful; see the notes after them.", "structure": {"origin_choice": 2, "cell": {"a": 3.601, "c": 5.228}, "sites": [["Zr", "2a", 0.75, 0.25, 0.75], ["O", "4d", 0.25, 0.25, 0.0532]], "relaxed_in": "r²SCAN", "starting_structure": "a calculated one from the Materials Project"}, "values": {"host_band_gap_eV": 5.71, "stable_charges": [4, 2, 0, -1], "further_charges_may_be_stable": true, "transition_levels": [{"charges": "+4/+2", "above_valence_band_eV": 1.59, "below_conduction_band_eV": 4.12}, {"charges": "+2/0", "above_valence_band_eV": 2.11, "below_conduction_band_eV": 3.6}, {"charges": "0/-1", "above_valence_band_eV": 5.16, "below_conduction_band_eV": 0.55}], "formation_energy_with_fermi_level_at_valence_band_top_eV": {"+4": 0.11, "+3": 2.22, "+2": 3.29, "+1": 6.2, "0": 7.51, "-1": 12.67}, "formation_energy_with_fermi_level_in_mid_gap_eV": 7.51, "growth_for_these_energies": {"favours_the_defect": "most", "chemical_potentials_from_elements_at_0_K_eV": {"Ar": 0.0}, "in_equilibrium_with": ["elemental Ar"]}, "unpaired_electrons": {"+4": 0, "+2": 0, "0": 0, "-1": 1}, "capture_of_a_carrier": {"charge_before": -1, "captures": "hole", "zero_phonon_line_eV": 5.15, "relaxation_energy_eV": 0.44, "mean_phonon_energy_meV": 80, "huang_rhys_factor": 5.5, "classical_barrier_to_nonradiative_capture_eV": 12.69, "emission_peak_if_radiative_eV": 4.72, "emission_width_at_300_K_eV": 0.46}}, "ground_state": {"method": "r²SCAN", "program": "our DFT code", "energy_above_hull_meV_per_atom": 27, "magnetic_order": "none"}, "notes_on_the_results": {"notes": ["Where this defect is positive or negative, the Ar atom itself probably stays neutral, and the carriers lie mostly on the host's atoms, so those levels aren't Ar's own. It wasn't tested whether the same distortion would hold them without the Ar, and no barrier to it was calculated.", "Aligned by the mean electrostatic potential, HSE06's valence-band top lies 0.73 eV below r²SCAN's, and its conduction-band bottom 0.39 eV above r²SCAN's, whose gap is 4.59 eV with the supercell's settings. Unless it is said below, a deep level stays put while those edges move, so its depth changes by that edge's shift.", "With r²SCAN, VASP also relaxed the states that are stable or nearly so in a larger supercell, of 144 atoms whose images lie 12.7 Å apart, and corrected them likewise. That changed their energies by −0.52 eV at +4, −0.48 eV at +3, −0.42 eV at +2, −0.24 eV at +1, −0.06 eV at 0, +0.04 eV at −1 and −0.05 eV at −2. The results include those changes, while the structures, the relaxation that follows a capture and any other state's energy are the first cell's. Counting from the valence-band top, the first cell alone gave (+4/+2) at 1.54 eV; (+2/0) at 1.93 eV; (0/−1) at 5.05 eV; (−1/−2) at 5.44 eV. Not all of that is settled. A still larger cell might move (+2/0) and (0/−1) by up to as much again, either way.", "The level (+4/+2) takes more than one electron at once (negative U), and there the charge +3 lies 0.52 eV higher. The level (+2/0) takes more than one electron at once (negative U), and there the charge +1 lies 0.80 eV higher.", "At a charge of 0, it has 8 O at 2.41 to 2.47 Å and 6 Zr at 2.67 to 2.83 Å. At a charge of −1, with one unpaired electron and 77% of the atoms' spin on four Zr, it has 8 O at 2.41 to 2.47 Å and 6 Zr at 2.66 to 2.81 Å. At a charge of +2, it has 7 O at 2.34 to 2.84 Å and 3 Zr at 2.49 to 2.57 Å, and one O atom has moved 1.5 Å away from it. At a charge of −2, with two unpaired electrons and 83% of the atoms' spin on six Zr, it has 8 O at 2.42 to 2.47 Å and 6 Zr at 2.64 to 2.78 Å. At a charge of +4, it has 6 O at 2.41 to 2.65 Å and 2 Zr at 2.43 to 2.48 Å, and 2 O atoms have moved 1.3 Å away from it.", "At a charge of −1 the defect can capture a hole from the valence-band top, which frees 5.15 eV. The atoms then move, by 0.7 amu^½ Å in mass-weighted distance, and give 0.44 eV to phonons, so the emission peaks at 4.72 eV. Of that relaxation, 0.34 eV is the correction for the cell's size, mostly for the ions' polarisation beyond it. The motion and its forces are only those within the cell. By the forces that set off that motion, the phonons' mean energy is 80 meV, and so the Huang–Rhys factor is 5.5. That makes the band 0.44 eV wide at half its height in the cold, and 0.46 eV at 300 K. The two states' parabolas cross 12.7 eV up, which is the classical barrier to capture without light. Any error in HSE06's gap passes into these energies. Stiff modes rule the phonons' mean energy, so the Huang–Rhys factor is a lower bound. The hole is taken from its band's edge, though by this method it first traps itself in this crystal, by 0.48 eV, which would lower the zero-phonon line by as much. In our tests in GaN, this method's emission peaks were 0.15 to 0.9 eV too low.", "At a charge of −2 the last electron lies on the host, is repelled by the defect, and is bound by less than the conduction-band bottom moves from r²SCAN to HSE06, so that charge isn't counted. Whether a charge more negative than −1 is stable isn't known, since that turns on an energy that this method can't give.", "These numbers aren't settled, and are only for information. With the Fermi level at the valence-band top, the formation energy came out at 18.02 eV at a charge of −2. Counted from the valence-band top, the runs put the level (−1/−2) at 5.35 eV.", "The size correction reaches 1.8 eV in the first supercell, so the energy at a charge of +4 is less sure. Each charge's spin was chosen at a k-point that splits degenerate levels, and in PBEsol unless another came close there, so a higher one may be the true one. Only its likeliest places were calculated, so a lower one may have been missed. Only the nearest neighbours are listed, so longer bonds may be left out. HSE06 often makes so wide a gap too narrow, by a few tenths of an eV or, in the widest, by over 2 eV, so levels may lie further from one edge or both than is given, and one just inside the true gap may be missed. The edges' error also passes into the formation energies of charged states, and of those with a shallow or localised carrier.", "The functionals r²SCAN and HSE06 agree that this defect can turn positive (a donor level) or negative (an acceptor level), and that it is stable at a charge of +4, +2, 0 and −1. A level counts here however deep it is, and needn't dope the crystal. Further charges may be stable in each. The defect has no settled list of charges in DD-RSH-CAM. Of the levels that can be compared, (+4/+2) differs most: r²SCAN, HSE06 and DD-RSH-CAM put it 28%, 29% and 34% of the way up their gaps, and differ by 6% of the gap. These results aren't independent: each hybrid starts from r²SCAN's structures and spins and tries no other charge, and r²SCAN takes HSE06's band edges.", "Across a series of dopants between the atoms in this crystal, r²SCAN, HSE06 and DD-RSH-CAM mostly agree on the trend of the levels that all three give as values. Among 11 dopants, 33 pairs of those levels have the same charges and lie at least 5% of the gap apart in some functional, and all three put 28 of these pairs in the same order. That leaves out any level that one of them doesn't settle, on which they may agree less. On whether a dopant can turn positive, negative, both or neither anywhere in the gap, they agree for 10 of the 11 whose stable charges all three give.", "The remaining notes are on the crystal's structure and ground state.", "The crystal lies 27 meV per atom above another structure of this formula, a measured one (COD 2300296) in space group P2_1/c."]}, "run_times": {"this_property": ["Our DFT code, r²SCAN single point (6 atoms, 150 k-points): 6 s on 4 vCPUs (Intel Xeon).", "Our DFT code, HSE06 single point with band energies (6 atoms, 72 k-points, bands at 4 k-points): 11 s on 16 vCPUs (AMD EPYC).", "Our DFT code, r²SCAN single point with band energies (6 atoms, 256 k-points, bands at 4 k-points): 9 s on 4 vCPUs (Intel Xeon).", "Our DFT code, r²SCAN DFPT Γ-point phonons, permittivity and Born charges with their ground state (6 atoms, 150 k-points, further k-points of its own for the field's response): 19 s on 4 vCPUs (AMD EPYC).", "pydefect, finite-size charge corrections, 29 runs: 1 to 3 s each on 4 vCPUs (AMD EPYC), summing to 68 s.", "Its runs, timed or not, include those on the perfect crystal, and any on an element, but not those behind its hull of competing phases."]}}